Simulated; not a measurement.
{"formula": "CsCaPS4", "space_group": "P2_1/m", "property": "phonon spectrum", "method": {"name": "harmonic phonons by finite displacements in r²SCAN+rVV10", "program": "Our DFT code for the forces and phonopy 4.13 for the interpolation, with our own scripts for the force constants and sums", "known_error": "In our tests of r²SCAN, 11 of 136 crystals with a measured structure had an imaginary mode, and in 7 crystals whose lowest mode was at 20i to 73i cm⁻¹, VASP's lay within 9 cm⁻¹ of it."}, "notes": ["The force constants are from frozen waves at 8 distinct wavevectors, on a superlattice that is at least 12 Å across.", "The LO–TO splitting is from Born charges and ε∞ found by perturbation theory in our DFT code with r²SCAN.", "The optical frequencies at Γ are without the shift of the longitudinal modes.", "The zone's boundary is listed only where a wave doubles the cell.", "The dispersion's lines are in the reciprocal axes of the conventional cell, and run from Γ up to the wave that doubles the primitive cell. A point with * is interpolated, which is least sure for the lowest branches, and can make a real mode imaginary. At ζ = 0 the longitudinal modes have their shift for that direction.", "A negative frequency is an imaginary one.", "Wavevectors q are in the reciprocal axes of the conventional cell.", "The remaining notes are on the crystal's structure and ground state.", "The gap in r²SCAN+rVV10 is typically 20 to 30% too narrow, by our tests."], "caution": "Some of these results are doubtful; see the notes after them.", "values": {"has_imaginary_modes": true, "most_imaginary_frequency_cm-1": -59, "most_imaginary_at": "q = (0, 0, 1/2)", "highest_frequency_cm-1": 602, "optical_frequencies_at_gamma_cm-1": [-58, 39, 45, 51, 63, 63, 65, 90, 91, 109, 113, 128, 129, 137, 143, 151, 166, 178, 186, 199, 207, 207, 217, 235, 242, 254, 254, 280, 284, 294, 303, 427, 427, 535, 539, 561, 566, 568, 581], "highest_longitudinal_frequency_at_gamma_cm-1": 602, "frequencies_at_zone_boundary_cm-1": {"q = (0, 0, 1/2)": [-59, 24, 33, 34, 41, 43, 62, 63, 64, 71, 75, 91, 110, 113, 128, 129, 136, 144, 151, 166, 178, 190, 200, 207, 211, 217, 235, 242, 254, 254, 280, 284, 294, 307, 427, 427, 535, 539, 560, 563, 574, 600], "q = (1/2, 0, 0)": [-50, -25, 39, 40, 44, 49, 55, 66, 73, 88, 92, 94, 111, 115, 127, 132, 133, 135, 152, 154, 169, 189, 192, 202, 216, 224, 248, 253, 254, 254, 283, 286, 300, 300, 426, 427, 537, 543, 564, 572, 581, 588], "q = (1/2, 0, 1/2)": [-48, -26, 28, 29, 39, 49, 50, 62, 85, 87, 93, 97, 112, 115, 125, 133, 133, 136, 152, 157, 169, 189, 190, 202, 215, 225, 250, 253, 254, 254, 283, 285, 298, 300, 426, 427, 536, 543, 559, 570, 576, 597], "q = (0, 1/2, 0)": [31, 31, 50, 50, 58, 58, 64, 64, 77, 77, 88, 88, 110, 110, 136, 136, 139, 139, 160, 160, 186, 186, 203, 203, 224, 224, 234, 234, 264, 264, 279, 279, 287, 287, 424, 424, 547, 547, 560, 560, 574, 574], "q = (1/2, 1/2, 0)": [34, 34, 56, 56, 60, 60, 73, 73, 88, 88, 91, 91, 102, 102, 131, 131, 135, 135, 163, 163, 173, 173, 206, 206, 224, 224, 248, 248, 261, 261, 281, 281, 288, 288, 423, 423, 554, 554, 559, 559, 573, 573], "q = (1/2, 1/2, 1/2)": [34, 34, 53, 53, 63, 63, 69, 69, 87, 87, 91, 91, 105, 105, 132, 132, 135, 135, 163, 163, 174, 174, 206, 206, 224, 224, 247, 247, 261, 261, 281, 281, 288, 288, 423, 423, 552, 552, 558, 558, 576, 576], "q = (0, 1/2, 1/2)": [37, 37, 51, 51, 57, 57, 65, 65, 77, 77, 88, 88, 109, 109, 136, 136, 139, 139, 160, 160, 184, 184, 202, 202, 225, 225, 234, 234, 263, 263, 279, 279, 287, 287, 424, 424, 546, 546, 553, 553, 581, 581]}, "dispersion_cm-1": {"(ζ, 0, 0)": {"ζ = 0": [-58, 0, 0, 0, 39, 50, 51, 63, 63, 65, 90, 92, 109, 113, 128, 129, 137, 144, 151, 166, 178, 194, 199, 207, 217, 224, 242, 243, 254, 254, 280, 290, 294, 309, 427, 427, 535, 539, 561, 568, 579, 592], "ζ = 1/4*": [-56, -7, 31, 33, 40, 45, 55, 64, 68, 78, 85, 105, 106, 111, 126, 127, 135, 145, 151, 165, 168, 191, 198, 200, 216, 224, 242, 252, 254, 254, 280, 288, 296, 306, 426, 427, 536, 541, 563, 572, 579, 590], "ζ = 1/2": [-50, -25, 39, 40, 44, 49, 55, 66, 73, 88, 92, 94, 111, 115, 127, 132, 133, 135, 152, 154, 169, 189, 192, 202, 216, 224, 248, 253, 254, 254, 283, 286, 300, 300, 426, 427, 537, 543, 564, 572, 581, 588]}, "(0, ζ, 0)": {"ζ = 0": [0, 0, 0, 26, 39, 45, 51, 63, 65, 65, 90, 91, 109, 113, 128, 131, 137, 143, 151, 178, 186, 187, 199, 207, 207, 217, 235, 242, 254, 259, 280, 284, 294, 303, 427, 427, 539, 561, 562, 566, 568, 581], "ζ = 1/12*": [-1, 9, 17, 32, 39, 45, 52, 63, 66, 66, 89, 91, 110, 112, 127, 132, 137, 143, 150, 177, 186, 187, 200, 207, 208, 218, 234, 241, 255, 259, 280, 284, 294, 302, 426, 427, 540, 560, 563, 566, 568, 580], "ζ = 1/4*": [13, 28, 37, 45, 46, 56, 57, 66, 68, 74, 85, 90, 108, 113, 126, 136, 140, 144, 150, 170, 184, 187, 203, 205, 213, 222, 233, 240, 259, 262, 279, 282, 290, 297, 425, 426, 543, 554, 561, 562, 571, 578], "ζ = 1/2": [31, 31, 50, 50, 58, 58, 64, 64, 77, 77, 88, 88, 110, 110, 136, 136, 139, 139, 160, 160, 186, 186, 203, 203, 224, 224, 234, 234, 264, 264, 279, 279, 287, 287, 424, 424, 547, 547, 560, 560, 574, 574]}, "(0, 0, ζ)": {"ζ = 0": [-58, 0, 0, 0, 39, 45, 51, 63, 63, 65, 90, 104, 109, 113, 128, 129, 137, 145, 151, 166, 178, 190, 199, 207, 211, 217, 235, 242, 254, 254, 280, 285, 294, 308, 427, 427, 535, 539, 561, 566, 568, 602], "ζ = 1/4*": [-59, 14, 19, 35, 39, 44, 51, 59, 66, 66, 88, 96, 110, 113, 128, 129, 136, 144, 151, 166, 178, 190, 199, 207, 211, 217, 235, 242, 254, 254, 280, 285, 294, 308, 427, 427, 535, 539, 561, 563, 572, 601], "ζ = 1/2": [-59, 24, 33, 34, 41, 43, 62, 63, 64, 71, 75, 91, 110, 113, 128, 129, 136, 144, 151, 166, 178, 190, 200, 207, 211, 217, 235, 242, 254, 254, 280, 284, 294, 307, 427, 427, 535, 539, 560, 563, 574, 600]}}, "density_of_states": {"bin_width_cm-1": 40, "percent_of_modes": [6, 15, 11, 12, 8, 10, 9, 8, 0, 0, 5, 0, 0, 7, 8, 0], "percent_imaginary": 1.2}, "mean_frequency_cm-1": null, "zero_point_energy_meV_per_atom": null, "vibrational_entropy_J_per_K_mol_atoms": null, "isochoric_heat_capacity_J_per_K_mol_atoms": null}, "structure": {"cell": {"a": 6.349, "b": 6.716, "c": 9.302, "beta": 109.45}, "sites": [["Cs", "2e", 0.216, 0.25, 0.4295], ["Ca", "2e", 0.2693, 0.25, 0.9574], ["P", "2e", 0.6962, 0.25, 0.8273], ["S", "2e", 0.8898, 0.25, 0.0515], ["S", "2e", 0.8859, 0.25, 0.6887], ["S", "4f", 0.5097, 0.506, 0.2117]], "relaxed_in": "r²SCAN+rVV10", "starting_structure": "a calculated one from the Alexandria database"}, "ground_state": {"method": "r²SCAN+rVV10", "program": "our DFT code", "energy_above_hull_meV_per_atom": 0, "magnetic_order": "none"}, "notes_on_the_results": {"notes": ["There are imaginary modes at 4 of the 8 wavevectors that were calculated. The lowest calculated mode is 59i cm⁻¹ at q = (0, 0, 1/2). It has 68% of its kinetic energy on S and 30% on Ca, and moves the atoms mostly along b. S moves furthest. So the crystal would distort at 0 K, unless zero-point motion prevents it. Heat can make such a structure stable, which harmonic phonons can't show.", "The sums over the modes don't count as values, since they need every mode to be real. With every imaginary mode, which is 1.2% of all, taken as a real one of the same size, the sums over the zone give a mean frequency of 223 cm⁻¹, a zero-point energy of 41.5 meV per atom, and at 298 K an entropy of 32.8 and a heat capacity of 21.9 J/(K·mol of atoms). The lowest gap in the spectrum runs from 264 to 279 cm⁻¹."]}, "run_times": {"this_property": ["Our DFT code, r²SCAN+rVV10 single point (14 atoms, 48 k-points): 14 s on 4 vCPUs (AMD EPYC).", "Our DFT code, r²SCAN+rVV10 single point, 109 runs: from 5 s (14 atoms, 48 k-points) to 30 s (28 atoms, 24 k-points) on 16 vCPUs, summing to 23 min.", "Our DFT code, r²SCAN DFPT permittivity and Born charges with their ground state (14 atoms, 24 k-points, further k-points of its own for the field's response): 29 s on 16 vCPUs (AMD EPYC).", "phonopy, phonon spectrum and thermal properties from given force constants (14 atoms): 7 s on 4 vCPUs (Intel Xeon).", "phonopy, phonon density of states from given force constants (14 atoms): 2 s on 4 vCPUs (Intel Xeon).", "phonopy, phonon dispersion from given force constants (14 atoms): 1 s on 4 vCPUs (Intel Xeon).", "Together these used 6.4 vCPU-hours."]}}